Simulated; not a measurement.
{"material": "amorphous SiO₂/largely crystalline HfO₂ with an oxide layer of 50% B and 50% Pa, at 3.6×10¹⁴ cations/cm²", "family": "thinner and thicker dipole layers between amorphous silica and largely crystalline hafnia", "design": {"dopant": "Pa", "codopant": "B", "share": 50, "cations": 4}, "added_cations_1e14_per_cm2": {"B": 1.81, "Pa": 1.81}, "method": "Learned potentials made this structure. NEP89 quenched the two films, and PET-MAD relaxed them, and then, with every mass set to 25 u, melted the middle of the stack at 5000 K, held it at 3200 K for 4.5 ps, cooled it to 1400 K in 9 ps and then to 100 K, and relaxed it. r²SCAN at 500 eV (PAW, Γ point, dipole correction) then relaxed it for up to 12 steps, towards 0.12 eV/Å. Atoms tagged 0 stayed where the potentials put them, and those tagged 2 moved as one body. The undoped stacks' and crystalline oxides' values were calculated beforehand in the DFT code, with the same PAW files. A threshold shift is the vacuum step of a blank, which is the same stack with a layer of HfO₂, less this stack's. The blank's layer has as many cations as this one. What HSE06 adds to the blank is taken from a blank with eight. No cell was tested for whether bonds still join the silica to the hafnia.", "check_against_measurements": "At this dose the method failed its check. With La, Al and Y, mean shifts from the blank were 0.165 V off, where predicting no shift gives 0.166, though the three came out in the measured order. From the stack with no layer, which wasn't the check's zero, they were 0.05 V off. The measured values were interpolated or scaled from other doses, and the other elements and quantities are unchecked at this one. No measured shift was compared for B. No measured shift was compared for Pa.", "limits": "There is no silicon channel, gate metal or fixed charge, and the layer was put at the interface by hand. The potentials have no explicit long-range electrostatics. PET-MAD's energies favour large dipoles more than r²SCAN's do, so it probably exaggerates differences between layers. The slab's free faces can set its gap. The melt's height is fixed by an assumed volume for each oxide, which the added thickness mostly repeats.", "note": "This is one small glass. Its step scatters from glass to glass by 0.6 to 1.2 V, depending on the layer, so only the mean of many is a prediction. A state's shares are as the DFT code divides it among the atoms, and another division would give other shares.", "zero_of_the_shifts": "The blank only adds HfO₂ to HfO₂, which should shift nothing, yet its vacuum step lies 0.21 ± 0.05 V from that of the stack with no layer, for an unknown cause. So the zero of these shifts is unsure by about that much, and those from the blank were mostly more negative than the measured ones.", "threshold_shift_of_all_cells_V": {"mean": -0.231, "standard_error": 0.065, "cells": 126, "mean_from_the_stack_with_no_layer": -0.014}, "r2SCAN": {"vacuum_step_hafnia_less_silica_eV": -0.797, "slab_gap_eV": 2.876, "highest_filled_state_shares": {"Si": 0.0, "O": 0.96, "Hf": 0.04, "B": 0.0, "Pa": 0.0}, "lowest_empty_state_shares": {"Si": 0.0, "O": 0.1, "Hf": 0.01, "B": 0.0, "Pa": 0.89}, "threshold_shift_V": -0.134, "largest_force_left_eV_per_angstrom": 0.059, "dopants": {"B": {"effective_coordination_number": 2.97, "oxygen_bond_angstrom": 1.381, "share_of_its_oxygens_on_Si": 0.0, "share_of_its_oxygens_on_Hf": 1.0}, "Pa": {"effective_coordination_number": 4.77, "oxygen_bond_angstrom": 2.176, "share_of_its_oxygens_on_Si": 0.2, "share_of_its_oxygens_on_Hf": 0.8}}, "Si_O_Si_bridges": 41, "oxygens_on_one_Si": 14, "O_O_bonds": 0}, "structure_from_the_learned_potentials": {"cell_angstrom": [10.5, 10.5, 28.0], "elements": "Si O Si O O Si Si O Si O O O O Si O Si O O O O Si O Si O O Si Si Si O O O O Si O O Si O O O Si O O O Si O Si O O O O O O O Si Si O O O O O O O Si Si Si O Si O O Si O O O Hf O O O Hf Hf O Hf O O O O O O O O O O Hf O O O Hf O O O Hf O O O O O Hf O O O Hf O Hf O Hf Hf O Hf O O O O O Hf Hf O Hf Hf O O O Hf O Hf Hf O O Hf O O O Hf O Hf Hf O O B O O O O Pa B O O Pa", "tags": "000011000110111111111010000111101010110101001101010011001110000000001100122111212212122122211111112122112221221221221211122211112212211221222111111111111111", "positions_angstrom": [[4.75, 7.036, 8.843], [2.42, 5.132, 6.097], [0.911, 1.338, 6.362], [9.968, 1.146, 5.593], [7.84, 0.743, 12.317], [7.438, 5.76, 9.545], [4.015, 5.354, 6.475], [6.361, 6.863, 9.053], [9.177, 10.267, 6.026], [10.206, 8.24, 9.89], [4.863, 1.331, 12.352], [8.077, 5.046, 8.196], [3.519, 3.731, 12.833], [3.978, 0.724, 11.176], [6.786, 4.766, 10.677], [9.049, 7.994, 10.968], [2.557, 4.336, 10.681], [9.603, 8.009, 12.487], [4.542, 0.842, 9.657], [2.147, 8.679, 9.73], [1.472, 4.728, 9.541], [4.184, 5.686, 8.084], [3.091, 8.287, 10.979], [8.884, 2.545, 8.308], [4.571, 6.675, 5.687], [6.017, 2.934, 6.45], [1.333, 4.062, 6.691], [8.129, 0.318, 10.793], [2.486, 7.36, 12.17], [8.775, 3.878, 12.121], [3.68, 9.674, 11.53], [9.097, 10.41, 7.666], [10.294, 4.302, 11.899], [2.568, 8.235, 5.706], [2.625, 1.654, 11.201], [8.727, 3.839, 7.335], [8.873, 10.467, 14.545], [7.064, 1.114, 9.891], [7.56, 3.459, 6.245], [2.528, 1.859, 15.945], [10.188, 4.301, 6.697], [6.371, 3.687, 13.09], [1.618, 2.688, 5.856], [0.97, 7.788, 9.059], [1.47, 6.269, 9.15], [7.505, 0.016, 13.727], [4.386, 8.223, 7.783], [0.881, 3.14, 12.384], [6.209, 0.022, 7.702], [9.569, 0.774, 10.128], [0.701, 8.116, 7.524], [10.209, 9.089, 5.506], [0.047, 4.483, 10.3], [2.414, 3.124, 11.787], [6.171, 10.5, 6.072], [0.667, 1.459, 7.962], [8.504, 6.555, 10.468], [7.037, 5.803, 16.313], [4.219, 7.286, 10.338], [5.818, 1.536, 5.611], [7.659, 10.104, 5.496], [1.819, 3.884, 8.212], [4.148, 8.184, 6.16], [5.887, 1.155, 8.812], [1.2, 8.951, 6.22], [4.926, 4.071, 6.057], [9.696, 1.158, 8.552], [5.078, 9.391, 5.571], [0.984, 4.64, 16.682], [7.335, 4.643, 12.236], [1.77, 10.483, 6.232], [5.759, 2.565, 8.021], [8.484, 7.901, 15.632], [4.364, 2.411, 22.08], [0.363, 9.414, 20.491], [9.534, 2.185, 17.813], [2.29, 5.807, 14.721], [9.377, 1.061, 16.151], [7.03, 7.661, 20.977], [1.856, 7.464, 18.853], [4.366, 5.909, 22.078], [3.22, 0.661, 22.501], [4.293, 6.769, 16.918], [5.663, 7.659, 22.449], [6.474, 4.046, 18.783], [0.366, 5.913, 20.491], [5.614, 9.413, 20.493], [5.799, 8.446, 16.16], [0.411, 4.16, 22.446], [8.14, 2.411, 20.688], [8.142, 5.911, 20.686], [5.048, 2.559, 13.914], [6.874, 7.565, 18.705], [9.737, 7.787, 18.538], [4.136, 4.74, 18.17], [0.312, 4.161, 14.815], [7.456, 6.051, 13.043], [1.644, 0.594, 18.879], [8.47, 4.161, 22.499], [5.91, 5.878, 18.12], [5.611, 2.412, 20.492], [3.222, 7.662, 22.5], [4.586, 3.932, 15.394], [9.232, 5.452, 15.296], [0.36, 2.41, 20.488], [9.615, 2.41, 22.076], [3.219, 4.162, 22.504], [6.391, 0.971, 14.616], [5.661, 4.16, 22.449], [9.618, 9.41, 22.079], [5.331, 1.311, 17.778], [9.615, 5.91, 22.076], [0.414, 0.662, 22.448], [0.845, 2.403, 18.353], [1.779, 4.161, 20.975], [2.892, 9.412, 20.689], [3.402, 5.877, 13.145], [5.614, 5.91, 20.492], [4.912, 6.714, 13.909], [2.113, 3.105, 15.004], [3.857, 1.144, 15.34], [8.472, 0.663, 22.504], [4.366, 9.411, 22.078], [7.029, 0.661, 20.978], [2.923, 2.664, 17.37], [5.506, 0.055, 16.306], [0.273, 5.99, 18.262], [1.07, 9.071, 14.703], [2.889, 2.412, 20.69], [2.893, 5.91, 20.689], [4.765, 2.899, 18.673], [5.662, 0.663, 22.45], [1.778, 0.66, 20.974], [6.757, 7.245, 14.458], [6.83, 9.045, 13.628], [8.141, 9.411, 20.695], [1.78, 7.661, 20.975], [3.752, 9.196, 16.901], [8.472, 7.658, 22.503], [0.413, 7.662, 22.447], [7.028, 4.161, 20.975], [1.363, 4.251, 18.988], [8.232, 8.584, 17.486], [3.11, 4.761, 16.368], [9.933, 9.851, 17.163], [9.662, 2.659, 15.006], [8.425, 5.506, 16.424], [7.47, 10.442, 16.98], [8.944, 5.376, 17.667], [0.201, 5.402, 13.042], [1.152, 1.106, 16.383], [10.464, 7.587, 14.439], [4.521, 8.092, 16.658], [7.987, 9.202, 10.729], [0.747, 7.283, 16.567], [1.264, 9.098, 17.742]]}, "structure_after_r2SCAN": {"cell_angstrom": [10.5, 10.5, 28.0], "elements": "Si O Si O O Si Si O Si O O O O Si O Si O O O O Si O Si O O Si Si Si O O O O Si O O Si O O O Si O O O Si O Si O O O O O O O Si Si O O O O O O O Si Si Si O Si O O Si O O O Hf O O O Hf Hf O Hf O O O O O O O O O O Hf O O O Hf O O O Hf O O O O O Hf O O O Hf O Hf O Hf Hf O Hf O O O O O Hf Hf O Hf Hf O O O Hf O Hf Hf O O Hf O O O Hf O Hf Hf O O B O O O O Pa B O O Pa", "tags": "000011000110111111111010000111101010110101001101010011001110000000001100122111212212122122211111112122112221221221221211122211112212211221222111111111111111", "positions_angstrom": [[4.75, 7.036, 8.843], [2.42, 5.132, 6.097], [0.911, 1.338, 6.362], [9.968, 1.146, 5.593], [7.852, 0.633, 12.281], [7.426, 5.74, 9.526], [4.015, 5.354, 6.475], [6.361, 6.863, 9.053], [9.177, 10.267, 6.026], [10.212, 8.232, 9.89], [4.922, 1.248, 12.24], [8.077, 5.046, 8.196], [3.613, 3.634, 12.749], [3.974, 0.671, 11.111], [6.794, 4.694, 10.615], [9.022, 7.969, 10.924], [2.56, 4.368, 10.7], [9.55, 7.986, 12.448], [4.524, 0.779, 9.592], [2.15, 8.686, 9.702], [1.492, 4.734, 9.522], [4.184, 5.686, 8.084], [3.057, 8.264, 10.97], [8.884, 2.545, 8.308], [4.571, 6.675, 5.687], [6.017, 2.934, 6.45], [1.333, 4.062, 6.691], [8.123, 0.274, 10.746], [2.407, 7.344, 12.135], [8.818, 3.771, 12.025], [3.65, 9.642, 11.523], [9.097, 10.41, 7.666], [10.307, 4.264, 11.787], [2.568, 8.235, 5.706], [2.635, 1.626, 11.127], [8.727, 3.839, 7.335], [8.932, 10.164, 14.395], [7.057, 1.119, 9.893], [7.56, 3.459, 6.245], [2.588, 1.542, 15.703], [10.188, 4.301, 6.697], [6.447, 3.546, 13.024], [1.618, 2.688, 5.856], [0.97, 7.788, 9.059], [1.479, 6.275, 9.157], [7.532, -0.156, 13.654], [4.386, 8.223, 7.783], [0.911, 3.12, 12.33], [6.209, 0.022, 7.702], [9.567, 0.752, 10.117], [0.701, 8.116, 7.524], [10.209, 9.089, 5.506], [0.053, 4.413, 10.198], [2.461, 3.079, 11.75], [6.171, 10.5, 6.072], [0.667, 1.459, 7.962], [8.516, 6.517, 10.428], [7.082, 5.516, 16.049], [4.193, 7.262, 10.336], [5.818, 1.536, 5.611], [7.659, 10.104, 5.496], [1.819, 3.884, 8.212], [4.148, 8.184, 6.16], [5.887, 1.155, 8.812], [1.2, 8.951, 6.22], [4.926, 4.071, 6.057], [9.696, 1.158, 8.552], [5.078, 9.391, 5.571], [1.02, 4.263, 16.463], [7.368, 4.516, 12.156], [1.77, 10.483, 6.232], [5.759, 2.565, 8.021], [8.516, 7.637, 15.452], [4.472, 2.027, 21.804], [0.472, 9.03, 20.216], [9.601, 1.881, 17.612], [2.356, 5.525, 14.57], [9.496, 0.76, 15.971], [7.138, 7.277, 20.702], [1.896, 7.1, 18.56], [4.475, 5.525, 21.803], [3.329, 0.277, 22.226], [4.3, 6.386, 16.721], [5.771, 7.275, 22.174], [6.549, 3.648, 18.474], [0.474, 5.529, 20.216], [5.722, 9.029, 20.218], [5.782, 8.092, 16.043], [0.519, 3.776, 22.171], [8.248, 2.027, 20.413], [8.25, 5.527, 20.411], [5.153, 2.387, 13.845], [6.943, 7.176, 18.481], [9.785, 7.418, 18.331], [4.18, 4.385, 18.04], [0.372, 3.874, 14.603], [7.508, 5.932, 12.924], [1.742, 0.222, 18.605], [8.578, 3.777, 22.224], [5.963, 5.491, 17.902], [5.72, 2.028, 20.217], [3.33, 7.278, 22.225], [4.676, 3.616, 15.389], [9.298, 5.176, 15.066], [0.469, 2.026, 20.213], [9.724, 2.026, 21.8], [3.328, 3.778, 22.229], [6.497, 0.848, 14.55], [5.77, 3.776, 22.173], [9.727, 9.026, 21.804], [5.27, 0.858, 17.593], [9.723, 5.526, 21.801], [0.522, 0.278, 22.173], [0.937, 2.052, 18.11], [1.887, 3.777, 20.7], [3.0, 9.028, 20.414], [3.363, 5.764, 12.962], [5.723, 5.526, 20.216], [4.912, 6.512, 13.722], [2.182, 2.784, 14.761], [3.912, 0.816, 15.11], [8.581, 0.279, 22.228], [4.474, 9.027, 21.803], [7.137, 0.277, 20.702], [2.971, 2.324, 17.137], [5.546, -0.295, 16.08], [0.28, 5.625, 18.037], [1.092, 8.831, 14.927], [2.998, 2.028, 20.415], [3.001, 5.526, 20.414], [4.832, 2.519, 18.431], [5.77, 0.279, 22.175], [1.887, 0.276, 20.699], [6.739, 7.05, 14.344], [6.734, 8.931, 13.613], [8.249, 9.027, 20.42], [1.889, 7.277, 20.7], [3.688, 8.798, 16.675], [8.58, 7.274, 22.228], [0.521, 7.278, 22.172], [7.136, 3.777, 20.7], [1.46, 3.893, 18.722], [8.282, 8.273, 17.343], [3.143, 4.466, 16.25], [9.95, 9.568, 17.089], [9.748, 2.365, 14.818], [8.459, 5.193, 16.172], [7.47, 10.095, 16.789], [8.952, 5.002, 17.42], [0.232, 5.386, 12.879], [1.195, 0.804, 16.148], [10.468, 7.382, 14.325], [4.496, 7.718, 16.485], [7.956, 9.161, 10.629], [0.682, 6.875, 16.349], [1.325, 8.755, 17.457]]}, "run_times": ["melt and quench of 2 cells with the learned potential PET-MAD, 64 runs (156 atoms): 2,902 to 4,770 s each on 4 vCPUs (AMD EPYC).", "r²SCAN relaxation, 127 runs (156 atoms): 248 to 3,036 s each on 16 vCPUs (AMD EPYC, Intel Xeon).", "HSE06 single point, 4 runs (156 atoms): 382 to 562 s each on 16 vCPUs (AMD EPYC)."]}